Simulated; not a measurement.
{"property": "capture of carriers at a defect's level", "host": "α-quartz SiO₂", "formula": "SiO2", "space_group": "P3_221", "defect": "an interstitial Cu", "symbol": "Cu_i", "level": "(0/-1)", "method": "Every value is calculated by DFT, and not measured, in our plane-wave PAW DFT code. Each is under its method's name: the screened hybrid HSE06; DD-r²SCAN, which is r²SCAN with a share of 1/ε∞ = 0.417 of unscreened exact exchange; the middle-range hybrid HISS; or plain r²SCAN, whose gap is too narrow. The cell has 144 sites, on r²SCAN's lattice, with one mean-value k-point and smooth cutoffs centred on 510 eV (HSE06 and HISS) and 540 eV (DD-r²SCAN and r²SCAN). Each charge's start came from a search of many sites, shapes and spins in r²SCAN and HSE06, on an earlier build. HSE06 relaxed those starts. To find two states that a downhill path joins, one charge's structure is then given the other charge and relaxed. Each method relaxed both states at those spins, and followed each along the line through the minima, with closed shells kept unpolarised. Lower electronic states were searched for at both minima's structures, and not at the other points. The points take a looser SCF tolerance than the default, which moved a test's energy by under 0.2 meV. Where the carrier leaves its orbital on the defect, the difference of the two curves is extended as a straight line. Levels have Kumagai and Oba's correction (Phys. Rev. B 89, 195205), and count from that method's own band edges. The ions beyond the cell are added, as a second vibration that a point charge displaces, to the relaxation energies, Huang–Rhys factors, light, barriers and cross-sections. Cross-sections follow Alkauskas, Yan and Van de Walle (Phys. Rev. B 90, 075202), on each method's anharmonic curves. All take HSE06's electron–phonon coupling with the bands within 26 meV of the edge, uncorrected for the cell's charge, and a point charge's Sommerfeld factor at HSE06's harmonic mean mass. That analysis is by our own code. There is no spin–orbit coupling, dispersion term, vibrational entropy or narrowing of the gap by vibrations.", "lab_check": {"result": "This kind missed most of the marks that were set before it was compared with measurements. Only its levels passed. The figures are HSE06's, mostly for Si, Ge and GaN, and no gate oxide or silicon nitride was checked.", "levels": "Passed in HSE06 and DD-r²SCAN, and missed in the other two. 55 of 57 were found, and missed by 0.13 eV on average (10% of the gap), and by up to 0.67. DD-r²SCAN's missed by 0.13, HISS's by 0.18 and r²SCAN's by 0.28. Differences within a host missed by 0.14 eV, which is 90% of their mean size, though those over 0.2 eV had the right sign in 93% of pairs. The only three in oxides (Ga₂O₃ and ZnO) were all about 0.4 eV too shallow (34 to 71% of their depth). HSE06's gaps of GaN and AlN are 8% too narrow, and the other hybrids' 5 to 16% too wide. Oxides' gaps may be further off.", "relaxation_energies": "Missed. 20 were too large by 0.17 eV on average (53% of the measured mean), as an offset and not a factor, and the other hybrids' were larger still. In GaN about 0.07 eV of that comes from how the measured ones are defined. Changes within a host were good to 28%, and those over 0.1 eV had the right sign in 96% of pairs. Ten phonon energies were 37% too low, largely as they leave out the ions beyond the cell.", "light": "Missed. All 16 energies were too low, by 0.45 eV on average (17%; DD-r²SCAN's missed by 12% and HISS's by 11%) and by up to 1.3 in ZnO, though changes over 0.2 eV within a host all had the right sign. Ten widths in GaN were within 11% on average, but their order was unreliable.", "cross_sections": "Missed badly. 30 of 44 got a value. The 16 that release under three times their relaxation energy were off by a median factor of 10, and by up to 10⁵. The other 14 were off by a median factor of about 6,000, and by up to 10¹⁰ or more, nearly all too low, as were all 7 at attractive centres.", "barriers": "Missed. The cross-sections' own had a value for only 11, which missed by 0.02 eV on average, or as much as their size. Of the 16 classical barriers on the curves, 8 were under 0.1 eV, and the rest were 0.12 to 2.3 eV. So a high barrier or a small cross-section here doesn't show that the real capture is slow."}, "known_error": "A random sample, of 69 levels of 25 defects, was repeated in HSE06 in a cell about twice as large, at one k-point. In gaps over 2 eV the levels moved by 0.3% of the gap on average, the relaxation energies by 1.5% of their mean and the barriers by 5% of theirs. In narrower gaps those were 1.3%, 7% and 27%, the last mostly in a few cases. Cross-sections typically moved under twofold, but at worst by over 10⁵ (in Ge). By the later, fuller set of those repeats, about one in nine distances between the minima, and one in seven Huang–Rhys factors, moved by 10% or more. Searching 26 crossings in all coordinates changed their barriers by about 20% of their mean, and lowered 5 by over 0.1 eV. In a small cell, VASP's HSE06 repeated 172 sums of the two relaxation energies to 0.3% of their mean in the wider gaps, and to 0.5% in the narrower. In one more it ended in another electronic state, and was 55% higher. A barrier that rests on an extended curve is rough. Searching 61 defects again, with three times the random moves, found a lower state at 7 of their 183 stable charges (4%).", "definitions": "Q is the mass-weighted distance along the straight line from the higher charge's minimum (x = 0) to the lower's (x = 1). A charge's relaxation energy is its energy at the other's structure above its own minimum. Its phonon energy is from the cell's curvature along Q about that minimum, and its Huang–Rhys factor counts the phonons in its relaxation. A barrier on the curves is the least classical energy at which the two states meet, with the carrier at its band's edge. Tunnelling or a crossing off the line can make a real activation energy far lower, and a repulsive centre's field adds to it. Marcus's is (released − λ)²/4λ, for the mean relaxation energy λ, where the two are within twofold. A capture is inverted if it releases more than the final charge's relaxation energy. Light's energies are vertical ones, between the level and that band's edge. They're given where they lie in the gap and both charges keep the carrier on the defect, and don't show that it glows. A width is at half height, for a Gaussian. It takes one vibration along the line for all those in the cell, and so is narrower than they would give wherever soft and stiff ones both take part. A cross-section is for direct capture by many phonons alone, into one final structure, and is the coefficient over √(3kT/m), with the density-of-states mass. It leaves out capture through excited or hydrogen-like states, other vibrations, Auger capture and light, so a real one can be far larger. The carrier is taken to be in its band, though many oxides trap holes by themselves. A host's atom between the sites, with an empty site beside it, has sometimes just swung aside by about 1 Å, with its bonds whole. A small v is a vacancy.", "notes_with_values_in_HSE06_unless_they_name_another_method": ["Some of these results are doubtful; see the notes after them."], "band_gap_eV": {"HSE06": 7.82, "DD-r²SCAN": 10.58, "HISS": 8.97, "r²SCAN": 6.61}, "level_above_valence_band_eV": {"HSE06": 3.82, "DD-r²SCAN": 5.62, "HISS": 4.57, "r²SCAN": 3.0}, "distance_between_the_minima_u½Å": {"HSE06": 4.08, "DD-r²SCAN": 3.79, "HISS": 3.95, "r²SCAN": 4.07}, "longest_move_of_an_atom_Å": {"HSE06": 0.36, "DD-r²SCAN": 0.33, "HISS": 0.34, "r²SCAN": 0.35}, "part_of_each_relaxation_energy_from_ions_beyond_the_cell_eV": 0.33, "states": [{"charge": 0, "net_spin_μB": 1, "structure_in_HSE06": "One Si lies between the sites, with 4 O at 1.56 to 1.67 Å. One O lies between the sites, with 2 Si at 1.56 to 1.79 Å. One Cu lies between the sites, with 3 O at 2.12 to 2.63 Å and 1 Si at 2.36 Å. A 4-fold site of Si is empty, 1.14 Å from the Si, 2.70 Å from the O and 1.84 Å from the Cu. A 2-fold site of O is empty, 2.73 Å from the Si, 4.26 Å from the O and 1.30 Å from the Cu. The two empty sites are 1.61 Å apart.", "relaxation_energy_eV": {"HSE06": 1.12, "DD-r²SCAN": 1.17, "HISS": 1.21, "r²SCAN": 1.05}, "phonon_energy_meV": {"HSE06": 22, "DD-r²SCAN": 24, "HISS": 24, "r²SCAN": 22}, "Huang_Rhys_factor": {"HSE06": 38.0, "DD-r²SCAN": 38.0, "HISS": 39.0, "r²SCAN": 35.0}}, {"charge": -1, "net_spin_μB": 0, "structure_in_HSE06": "One Si lies between the sites, with 4 O at 1.57 to 1.66 Å. One O lies between the sites, with 2 Si at 1.57 to 1.78 Å. One Cu lies between the sites, with 2 O at 2.11 to 2.72 Å and 2 Si at 2.21 to 2.73 Å. A 4-fold site of Si is empty, 1.19 Å from the Si, 2.76 Å from the O and 1.64 Å from the Cu. A 2-fold site of O is empty, 2.78 Å from the Si, 4.33 Å from the O and 1.04 Å from the Cu. The two empty sites are 1.61 Å apart.", "relaxation_energy_eV": {"HSE06": 1.2, "DD-r²SCAN": 1.34, "HISS": 1.32, "r²SCAN": 1.13}, "phonon_energy_meV": {"HSE06": 21, "DD-r²SCAN": 24, "HISS": 23, "r²SCAN": 20}, "Huang_Rhys_factor": {"HSE06": 45.0, "DD-r²SCAN": 44.0, "HISS": 46.0, "r²SCAN": 43.0}}], "electron_capture": {"reaction": "Cu_i(0) + e⁻ → Cu_i(-1)", "centre": "neutral", "energy_released_eV": {"HSE06": 4.0, "DD-r²SCAN": 4.97, "HISS": 4.41, "r²SCAN": 3.61}, "barrier_on_the_curves_eV": {"DD-r²SCAN": "over 2.5", "HISS": "over 2.5"}, "Marcus's_barrier_eV": {"HSE06": 1.73, "DD-r²SCAN": "over 2.5", "HISS": 1.96, "r²SCAN": 1.45}, "emitted_light_eV": {"HSE06": 2.8, "DD-r²SCAN": 3.62, "HISS": 3.09, "r²SCAN": 2.47}, "its_width_at_0_K_eV": {"HSE06": 0.57, "DD-r²SCAN": 0.61, "HISS": 0.59, "r²SCAN": 0.56}, "absorbed_light_that_frees_the_carrier_eV": {"HSE06": 5.12, "DD-r²SCAN": 6.14, "HISS": 5.62, "r²SCAN": 4.66}, "doubts_on_the_cross_section": "In HSE06 the capture releases over three times its relaxation energy, where one vibration gives far too little, and other routes usually take over.", "direct_multiphonon_cross_section_at_300_K_cm²": {"HSE06": "under 1e-24", "DD-r²SCAN": "under 1e-24", "HISS": "under 1e-24", "r²SCAN": "under 1e-24"}, "in_HSE06": {"coupling_eV_per_u½Å": 0.018, "coupling_taken_at": "Cu_i(-1)", "Sommerfeld_factor_at_300_K": 1.0}}, "hole_capture": {"reaction": "Cu_i(-1) + h⁺ → Cu_i(0)", "centre": "attractive", "energy_released_eV": {"HSE06": 3.82, "DD-r²SCAN": 5.62, "HISS": 4.57, "r²SCAN": 3.0}, "barrier_rests_on_an_extended_curve_in": "HSE06 and HISS", "barrier_on_the_curves_eV": {"DD-r²SCAN": "over 2.5", "HISS": "over 2.5"}, "Marcus's_barrier_eV": {"HSE06": 1.53, "DD-r²SCAN": "over 2.5", "HISS": 2.16, "r²SCAN": 0.83}, "emitted_light_eV": {"HSE06": 2.7, "DD-r²SCAN": 4.44, "HISS": 3.35, "r²SCAN": 1.95}, "its_width_at_0_K_eV": {"HSE06": 0.55, "DD-r²SCAN": 0.56, "HISS": 0.56, "r²SCAN": 0.53}, "absorbed_light_that_frees_the_carrier_eV": {"HSE06": 5.03, "DD-r²SCAN": 6.96, "HISS": 5.88, "r²SCAN": 4.13}, "doubts_on_the_cross_section": "In HSE06 the capture releases over three times its relaxation energy, where one vibration gives far too little, and other routes usually take over. An attractive centre often captures much faster through its hydrogen-like states.", "direct_multiphonon_cross_section_at_300_K_cm²": {"HSE06": "under 1e-24", "DD-r²SCAN": "under 1e-24", "HISS": "under 1e-24", "r²SCAN": 2.9e-21}, "in_HSE06": {"coupling_eV_per_u½Å": 0.0043, "coupling_taken_at": "Cu_i(0)", "Sommerfeld_factor_at_300_K": 63.0}}, "agreement_between_methods": {"the_level_lies": {"in the gap's lower half": "HSE06 and r²SCAN", "in the gap's upper half": "DD-r²SCAN and HISS"}, "the_lower_barrier_on_the_curves_is": {"the electron's": "HSE06", "neither, within 0.05 eV or both too high": "DD-r²SCAN and HISS", "the hole's": "r²SCAN"}, "the_electron's_capture_is": {"inverted": "HSE06, DD-r²SCAN, HISS and r²SCAN"}, "the_hole's_capture_is": {"inverted": "HSE06, DD-r²SCAN, HISS and r²SCAN"}, "range_of_λ_among_the_hybrids_as_percent_of_its_mean": 8}, "atoms_in_HSE06": {"orbital_that_takes_the_carrier": "By Löwdin's projections at x = 0.5 and one k-point, which can make like atoms differ, it has 48% on Cu1 (mostly d) and 29% on Si2 (mostly p), and 1% on the half of the atoms that is furthest from the defect.", "bonds_and_near_distances_that_change_most_Å_from_0_to_-1": ["O5–Cu1 2.200 → 2.724", "Si2–Cu1 2.357 → 2.214", "Si2–O6 1.610 → 1.666", "Si2–O7 1.612 → 1.664", "Si2–O8 1.617 → 1.662", "O5–Si4 1.656 → 1.621"], "columns": "atom | place at x = 0, in Å from the defect's middle | move to x = 1, in Å | moments at x = 0 and 1, in μB | Bader charges likewise", "nearest_atoms": ["O1 | 1.72 -1.17 -1.47 | 0.02 -0.14 0.03 | 0.00 0.00 | -1.66 -1.66", "Cu1 | -1.69 0.24 0.82 | 0.18 0.22 -0.22 | 0.45 0.00 | 0.57 0.23", "Si1 | 0.80 -0.45 -0.43 | 0.03 -0.05 -0.01 | 0.01 0.00 | 3.32 3.33", "Si2 | -1.08 2.18 2.02 | -0.03 0.00 -0.08 | 0.27 0.00 | 2.71 2.35", "O2 | 0.72 1.12 -0.71 | 0.11 -0.08 -0.10 | 0.02 0.00 | -1.68 -1.69", "O3 | 1.12 -0.62 1.16 | 0.09 -0.02 -0.02 | 0.01 0.00 | -1.67 -1.68", "O4 | -0.75 -1.04 -0.59 | 0.03 -0.04 -0.02 | 0.01 0.00 | -1.65 -1.66", "Si3 | 1.55 -1.85 -3.12 | 0.00 -0.04 0.00 | 0.00 0.00 | 3.35 3.35", "O5 | -3.71 -0.50 1.27 | -0.20 -0.06 0.10 | 0.02 0.00 | -1.65 -1.68", "O6 | -1.52 3.50 1.20 | 0.00 0.18 0.13 | 0.05 0.00 | -1.67 -1.68", "O7 | 0.46 2.35 2.47 | -0.02 0.10 0.01 | 0.04 0.00 | -1.66 -1.68", "O8 | -1.96 1.95 3.36 | 0.03 0.10 0.03 | 0.06 0.00 | -1.66 -1.69", "Si4 | -4.80 0.11 0.18 | -0.05 -0.01 0.04 | 0.00 0.00 | 3.35 3.35"]}, "curves_in_HSE06": {"columns": "x | Q in u½Å | the cell's energy in eV above its own minimum, of Cu_i(0) | of Cu_i(-1). Brackets mark a point that the curve leaves out, as one charge's electrons are changing their state there or before it, and a dash one that wasn't obtained.", "points": ["-1.21 | -4.95 | 2.676 | 5.590", "-0.97 | -3.96 | 1.466 | 4.021", "-0.70 | -2.86 | 0.656 | 2.772", "-0.40 | -1.62 | 0.181 | 1.766", "0.00 | 0.00 | 0.000 | 0.870", "0.25 | 1.02 | 0.057 | 0.484", "0.50 | 2.04 | 0.216 | 0.213", "0.75 | 3.06 | 0.462 | 0.053", "1.00 | 4.08 | 0.788 | 0.000", "1.40 | 5.72 | 1.479 | 0.139", "1.84 | 7.52 | 2.445 | 0.596", "2.30 | 9.38 | (3.639) | 1.391", "2.80 | 11.39 | (5.091) | 2.587"]}, "host_crystal": {"primitive_cell_Å": ["4.9192 0.0000 0.0000", "-2.4596 4.2602 0.0000", "0.0000 0.0000 5.4160"], "supercell_matrix": [[-2, 1, 0], [-2, -3, 0], [2, 1, 2]], "nearest_image_Å": 13, "means_over_directions_in_r²SCAN": {"optical_permittivity": 2.4, "static_permittivity": 4.5, "mean_longitudinal_optical_phonon_meV": 124}, "masses_of_one_band_and_valley_in_HSE06": {"electron": {"density_of_states": 0.49, "harmonic_mean": 0.49}, "hole": {"density_of_states": 4.2, "harmonic_mean": 3.0}}}, "notes_on_the_results": {"notes_with_values_in_HSE06_unless_they_name_another_method": ["This Cu_i(0) lies 1.42 eV above the lowest that was found at that charge, and so is metastable. The level between the two charges' lowest states is at 5.24 eV from the valence band's edge.", "Cu_i(0) is never the lowest charge (a negative U), by at least 0.63 eV: +1 and -1 are equal at 5.87 eV from the valence band's edge.", "A level that involves a strongly relaxed state can depend on the cell. "]}, "run_times": ["HSE06 relaxation and search for lower electronic states in our DFT code, 4 runs (145 atoms): 19 to 36 s each on one H100.", "HSE06 in our DFT code: both charges' relaxations, the points of both curves, and the searches for lower electronic states (145 atoms): 149 s on one H100.", "HSE06 relaxation of the perfect supercell, and band edges in the primitive cell, in our DFT code (144 atoms): 15 s on one H200.", "HSE06 electron–phonon couplings with the band edges in our DFT code (145 atoms): 114 s on one H100.", "DD-r²SCAN in our DFT code: both charges' relaxations, the points of both curves, and the searches for lower electronic states (145 atoms): 216 s on one H100.", "DD-r²SCAN relaxation of the perfect supercell, and band edges in the primitive cell, in our DFT code (144 atoms): 14 s on one H200.", "HISS in our DFT code: both charges' relaxations, the points of both curves, and the searches for lower electronic states (145 atoms): 186 s on one H100.", "HISS relaxation of the perfect supercell, and band edges in the primitive cell, in our DFT code (144 atoms): 24 s on one H200.", "r²SCAN in our DFT code: both charges' relaxations, the points of both curves, and the searches for lower electronic states (145 atoms): 669 s on 32 vCPUs (AMD EPYC).", "r²SCAN relaxation of the perfect supercell, and band edges in the primitive cell, in our DFT code (144 atoms): 10 s on 32 vCPUs (AMD EPYC)."]}